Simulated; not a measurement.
{"formula": "Sc5ZrZn4", "space_group": "P4/mmm", "property": "electron–phonon coupling and superconductivity", "method": {"name": "Harmonic phonons and their coupling to the electrons by linear response in r²SCAN, without spin–orbit coupling, and then the isotropic Eliashberg equations, with an assumed μ* of 0.13, the conventional value (arXiv:cond-mat/9604124), which we take at the phonons' root mean square energy", "program": "dft", "known_error": "In our tests on 39 superconductors it gave 0.3 to 5.5 times the measured transition temperature, and typically 1.3 times, on 20 its λ was typically 1.5 times the value inferred from experiment, and a few metals that hardly superconduct, or don't, got transitions of up to 12 K."}, "notes": ["The mesh of phonons stands for a supercell 13 Å wide. The electrons' smearing of 0.4 eV, with which the phonons were calculated, can hide a weak charge-density wave. For the sums over the Fermi surface, the phonons and their coupling were interpolated onto a much denser mesh.", "Spin fluctuations are left out, and if they are strong here they would lower the transition, or remove it.", "Our own script gets the gap at 0 K, which is Δ and not 2Δ, from the isotropic transition by Mitrović's fit, the coherence length from that gap, and the penetration depth from λ and the plasma energy, as means over directions for a crystal without defects."], "caution": "Some of these results are doubtful; see the notes after them.", "structure": {"cell": {"a": 3.297, "c": 18.029}, "sites": [["Sc", "1a", 0, 0, 0], ["Sc", "2g", 0, 0, 0.1868], ["Sc", "2g", 0, 0, 0.3767], ["Zr", "1d", 0.5, 0.5, 0.5], ["Zn", "2h", 0.5, 0.5, 0.0941], ["Zn", "2h", 0.5, 0.5, 0.2808]], "relaxed_in": "r²SCAN", "starting_structure": "a calculated one from the Alexandria database"}, "values": {"electron_phonon_coupling_lambda": 0.51, "lambda_by_the_element_that_moves": {"Sc": 0.2, "Zr": 0.1, "Zn": 0.22}, "three_lowest_branches_share_of_lambda_percent": 21, "most_strongly_coupled_share_of_the_zone_that_gives_half_of_lambda_percent": 31, "superconducting_temperature_K": 1.1, "superconducting_temperature_at_other_mu_star_K": {"0.10": 1.9, "0.16": 0.6}, "superconducting_temperature_anisotropic_K": 1.5, "superconducting_temperature_by_mcmillans_formula_K": 1.3, "superconducting_temperature_by_allen_and_dynes_formula_K": 1.4, "superconducting_gap_meV": 0.17, "gap_spread_percent": 100, "london_penetration_depth_nm": 71, "coherence_length_nm": 260, "sommerfeld_coefficient_with_phonon_enhancement_mJ_per_K2_per_mol_of_formula_units": 29, "states_of_both_spins_at_fermi_level_per_eV_per_atom": 0.81, "plasma_energy_eV": 3.4, "root_mean_square_fermi_speed_1e6_m_per_s": 0.33, "coupling_weighted_logarithmic_mean_phonon_energy_meV": 14, "coupling_weighted_root_mean_square_phonon_energy_meV": 18, "lambda_times_mean_square_phonon_energy_meV2": 160, "phonon_energy_below_which_half_of_lambda_lies_meV": 14, "highest_phonon_energy_meV": 31}, "ground_state": {"method": "r²SCAN", "program": "dft", "energy_above_hull_meV_per_atom": 18, "magnetic_order": "none"}, "notes_on_the_results": {"notes": ["The density of states is averaged over much less than 0.1 eV, and a mean over that range differs from it.", "The anisotropic transition temperature is from equations that let the gap vary over the Fermi surface, and follow the density of states away from the Fermi level. At a quarter of that temperature, the middle 90% of the states at the Fermi level have gaps of 0.08 to 0.29 meV, a spread of 103% of their mean.", "With an eighth of the points on the mesh for the Fermi surface, λ comes out 2% lower, and the transition within 0.1 K. The full mesh's density of states is within 3% of the converged one. The phonons' own mesh wasn't refined. At q = (0, 0, 0.5), q = (0.5, 0, 0.5) and q = (0.5, 0.5, 0.5) in the reciprocal axes of the cell that is given, where a distortion would double the primitive cell, the phonons are merely interpolated, so an instability there could be missed."]}, "run_times": {"this_property": ["r²SCAN single point, 2 runs (10 atoms): 10 s (50 k-points) and 12 s (484 k-points) on 4 vCPUs (Intel Xeon).", "r²SCAN relaxation (10 atoms, 196 k-points, 3 steps): 37 s on 4 vCPUs (Intel Xeon).", "r²SCAN DFPT electron–phonon coupling with its ground state, Boltzmann resistivity and Eliashberg equations (10 atoms, 432 k-points, 16-point q-mesh, 8,192-point fine k- and q-mesh): 18 min on 60 vCPUs (Intel Xeon).", "Together these used 18 vCPU-hours."]}}